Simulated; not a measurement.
{"formula": "AuSn4", "space_group": "Ccce", "property": "lattice thermal conductivity", "of": {"temperature_K": 300}, "method": {"name": "the phonons' Boltzmann equation with three-phonon, four-phonon and isotope scattering but none by electrons, and wave-like tunnelling between branches, on forces from r²SCAN", "program": "The DFT code, phono3py 4.13 and FourPhonon 1.3, with our own scripts for the force constants", "known_error": "In our tests near 300 K, some in PBEsol, crystals that were too anharmonic for this method or had imaginary modes came out at 0.3 to 4 times the measured value."}, "notes": ["In r²SCAN the crystal has no gap, or one of under 0.1 eV. Heat that electrons carry, which is most of a good metal's, is left out, and so is their scattering of phonons. In our test, InAs, InSb and black phosphorus, whose calculated gaps are under 0.1 eV, came within 13% of their measured conductivities. Cu, TiC and θ-TaN came within 15% of the lattice's part in published calculations that have that scattering, but W was 4 times as high. Al was about 2 to 3.5 times as high as published even without it. TiN, HfN, TaC and NbC, which were checked for their high values, were 4 to 9 times as high as published lattice parts.", "The supercells' electrons are smeared by 0.2 eV, which weakens any anomaly that comes from the Fermi surface.", "Wavevectors q are in the reciprocal axes of the conventional cell.", "The values leave out spin–orbit coupling.", "The remaining notes are on the crystal's structure and ground state.", "r²SCAN puts grey tin, the reference for Sn, about 0.1 eV per atom too far below white tin, the metal (against the real difference in Mehl et al., arXiv:2010.07168). So a metal's formation energy can be about 0.1 eV too high for each Sn atom, as our fit to measured intermetallics also finds, with a wide scatter. That changes its energy above the hull only where elemental Sn is a competing phase."], "caution": "Some of these results are doubtful; see the notes after them.", "values": {"conductivity_W_per_m_K": null}, "structure": {"origin_choice": 2, "cell": {"a": 6.577, "b": 11.854, "c": 6.538}, "sites": [["Au", "4a", 0, 0.25, 0.25], ["Sn", "16i", 0.1647, 0.1194, 0.5852]], "relaxed_in": "r²SCAN", "starting_structure": "a calculated one from the Materials Project"}, "ground_state": {"method": "r²SCAN", "program": "dft", "energy_above_hull_meV_per_atom": 85, "magnetic_order": "none"}, "notes_on_the_results": {"notes": ["The conductivity isn't settled, since in displacements as large as thermal motion's at 300 K the cubic forces are 30.7% of the harmonic ones, and we trust force constants of the lattice at rest only up to 30%. Its phonons' widths are on average 5.5% of their frequencies. The fitted force constants give no imaginary phonon.", "The solution itself came to 0.85 W/(m K), as a mean over directions. That and the figures below may be far off, and count as no values. In our tests, crystals that were too anharmonic mostly came out at 0.4 to 0.9 times their measured conductivities, but CuI at 4 times. The force constants were fitted to the forces in 128 randomly displaced supercells, without the long-range forces of Born charges, which need a gap.", "By direction, the solution came to 0.98 W/(m K) along a, 0.70 along b and 0.88 along c.", "The heat capacity is 1.60 MJ/(m³ K). In displacements as large as classical thermal motion's, the cubic forces are 31% of the harmonic ones. The strongest bonds set that figure, which says little of a loosely held atom. Over all the modes, most of which carry little heat, the phonons' widths are on average 5.5% of their frequencies. Four-phonon collisions make 19% of the scattering of those that carry the heat.", "Half of the heat is carried by phonons below 21 cm⁻¹, and nine tenths below 67, in a spectrum that reaches 135. Half is carried by free paths of over 22 nm, in modes that hold 0.70% of the heat capacity. Half is carried by phonons that are faster than 1.3 km/s, and half by those that live longer than 14 ps. These medians follow whichever modes still carry the heat, so more scattering can raise them.", "By frequency, 44% of the heat is carried below 20 cm⁻¹, and from there, in steps of 10 cm⁻¹, the shares are 28, 10, 4, 2, 2, 2, 2 and 2%, with 3% above 100. By branch, counted from the lowest at each wavevector, the first 6 carry 27, 31, 21, 2, 2 and 2%, and the other 24 together 16%.", "These are the 8 modes with the largest shares of the heat on this mesh of 810 wavevectors, each with its number of equivalent wavevectors, its frequency, speed and lifetime, and their joint share: branch 3 at q = (1/9, 0, 0), ×2, 18 cm⁻¹, 3.1 km/s, 51 ps, 5.0%; branch 3 at q = (0, 0, 1/9), ×2, 18 cm⁻¹, 3.1 km/s, 40 ps, 4.0%; branch 3 at q = (0, 1/5, 0), ×2, 18 cm⁻¹, 3.1 km/s, 37 ps, 3.5%; branch 2 at q = (1/9, 0, 1/9), ×4, 13 cm⁻¹, 1.6 km/s, 78 ps, 3.4%; branch 3 at q = (1/9, 1/5, 0), ×4, 23 cm⁻¹, 2.6 km/s, 20 ps, 2.4%; branch 2 at q = (1/9, 1/5, 1/9), ×8, 15 cm⁻¹, 1.4 km/s, 37 ps, 2.3%; branch 2 at q = (0, 1/5, 1/9), ×4, 13 cm⁻¹, 1.5 km/s, 49 ps, 2.1%; branch 2 at q = (1/9, 1/5, 0), ×4, 12 cm⁻¹, 1.5 km/s, 51 ps, 1.9%. The modes nearest Γ also stand for the longer waves that the mesh misses, so their shares, and those of the lowest frequencies, depend on the mesh. The four-phonon rates are sampled at random, so the lifetime and share of a mode that is scattered mostly that way can be far off.", "It would be 21% higher without four-phonon scattering, the same with one isotope of each element, and the same by relaxation times, which treat every collision as resisting the flow. Tunnelling between modes gives 16% of it, or 0.13 W/(m K), which is left out of the shares of the heat above. Tunnelling isn't calculated again for any figure in grains, with one isotope or without four-phonon scattering. Our own correction for the longest sound waves, which phono3py's mesh samples poorly, gives 12% of the conductivity. In grains of 100 nm, whose walls scatter every phonon, it is 0.67 W/(m K), or 79% as much.", "At 300 K its phonons are strongly damped. Heat then also shifts their frequencies, which is left out, and can change the value by a third or more.", "A separate calculation of its harmonic spectrum, by frozen waves, found no imaginary mode at its own wavevectors."]}, "run_times": {"this_property": ["Drawing of randomly displaced supercells: 1 s on 4 vCPUs (AMD EPYC).", "r²SCAN single point, 132 runs: from 15 s (30 atoms, 24 k-points) to 1.8 min (50 atoms, 48 k-points) on 16 vCPUs (AMD EPYC), summing to 2.3 h.", "phono3py and FourPhonon, phonon Boltzmann transport with three-phonon scattering and randomly sampled four-phonon processes, after a fit of force constants to given forces (10 atoms, 810 three-phonon q-points): 2.4 min on 16 vCPUs (Intel Xeon).", "Together these used 37 vCPU-hours."]}}